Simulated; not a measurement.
{"formula": "InCr3Se3", "space_group": "P6_3/m", "property": "effective masses", "method": {"name": "r²SCAN without spin–orbit coupling or phonons, as the bare bands' conductivity masses, averaged over each edge's carriers at 300 K", "program": "The DFT code and BoltzTraP2 26.3.1", "known_error": "We have no test on magnets or on bands as narrow as its holes', whose masses depend strongly on the functional, and whose real carriers often hop as small polarons."}, "notes": ["A carrier's mass is the harmonic mean over directions.", "The distance to the next band is the least at one k-point, among the states within 0.1 eV of the edge.", "The masses are averaged over magnetic domains.", "Spin–orbit coupling on its heavy atoms can change the masses markedly.", "The moments are held in their order, which a real crystal may have lost at 300 K. Another order, even of nearly the same energy, can halve or double a heavy mass.", "The remaining notes are on the crystal's structure and ground state.", "A non-collinear magnetic order, of which none was calculated, may be lower.", "r²SCAN can choose the wrong magnetic order, or give one to a crystal that really has none.", "r²SCAN puts the magnetic metals Cr, Fe and Co too low in energy beside many of their compounds, so this crystal's energy above the hull may be too high."], "caution": "Some of these results are doubtful; see the notes after them.", "structure": {"cell": {"a": 8.878, "c": 4.563}, "sites": [["In", "2c", "1/3", "2/3", 0.25], ["Cr", "6h", 0.0441, 0.2159, 0.25], ["Se", "6h", 0.3584, 0.2855, 0.25]], "relaxed_in": "r²SCAN", "starting_structure": "a guess, made by putting other elements into another crystal's structure, and relaxing or resizing it with learned potentials"}, "values": {"electron_mass_mₑ": 0.82, "electron_masses_by_direction_mₑ": {"in the ab plane": 1.9, "along c": 0.38}, "electron_density_of_states_mass_mₑ": 1.2, "effective_density_of_conduction_states_at_300_K_per_cm3": 3.3e+19, "distance_to_the_next_conduction_band_of_its_spin_eV": 0.01, "hole_mass_mₑ": 6.2, "hole_masses_by_direction_mₑ": {"in the ab plane": 22, "along c": 2.5}, "hole_density_of_states_mass_mₑ": 8.7, "effective_density_of_valence_states_at_300_K_per_cm3": 6.4e+20, "distance_to_the_next_valence_band_of_its_spin_eV": 0.0}, "ground_state": {"method": "r²SCAN", "program": "dft", "energy_above_hull_meV_per_atom": 90, "magnetic_order": "antiferromagnetic"}, "notes_on_the_results": {"notes": ["The gap of these bands, 0.71 eV, is well under HSE06's, 1.35, but HSE06 can overstate the gaps of such compounds, so either may be the nearer.", "The magnetic cell is twice as large as the crystal's primitive cell. That folds the bands, so the next band can be the same one, brought from another wavevector.", "The remaining notes are on the crystal's structure and ground state.", "The crystal's relaxation moved far from the starting structure.", "In its magnetic order, a distortion strains the crystal by up to 0.2%, which is averaged out in the structure that is given.", "Without a U, the gap in r²SCAN of a compound with moments on an open d shell can be several times too narrow."]}, "run_times": {"this_property": ["r²SCAN single point with band energies, 7 runs (28 atoms, 72 k-points, spin-polarised): from 41 s (bands at 28 k-points) to 8.8 min (bands at 320 k-points) on 16 vCPUs (Intel Xeon), summing to 35 min.", "BoltzTraP2, band interpolation and Boltzmann transport (28 atoms, 28 bands, 709 irreducible k-points): 25 s on 4 vCPUs (AMD EPYC).", "Together these used 9.4 vCPU-hours."]}}